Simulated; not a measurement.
{"formula": "PdVTe6", "space_group": "P-1", "property": "Bader charges", "method": {"name": "r²SCAN+rVV10, with Bader's analysis of the density", "program": "our DFT code", "known_error": "In our tests on over 100 crystals, our DFT code's and VASP's mean charges of an element differed by 0.01 e in the median, and by about 0.3 e at most, in perchlorates, where our DFT code's match a calculation with all the electrons."}, "notes": ["A Bader charge is not an oxidation state: in a salt it's usually smaller, and in an alloy it also counts how the atoms share the space.", "Our own script averages the atoms' charges, and gives any maximum of the density on a bond between two like atoms of a non-metal or metalloid to those atoms.", "Electrons between the atoms, as in an electride, count as an atom's unless the density has a maximum there.", "The values leave out spin–orbit coupling.", "The remaining notes are on the crystal's structure and ground state.", "r²SCAN+rVV10 can give a metal moments that are too large, or that the real one lacks, and can choose the wrong order."], "structure": {"cell": {"a": 6.581, "b": 6.55, "c": 6.674, "alpha": 66.4, "beta": 60.7, "gamma": 62.72}, "sites": [["Pd", "1a", 0, 0, 0], ["V", "1h", 0.5, 0.5, 0.5], ["Te", "2i", 0.0839, 0.7946, 0.4108], ["Te", "2i", 0.2124, 0.3108, 0.9267], ["Te", "2i", 0.4682, 0.7896, 0.7056]], "relaxed_in": "r²SCAN+rVV10", "starting_structure": "a calculated one from the Alexandria database"}, "values": {"mean_charges_e": {"Pd": -0.12, "V": 1.07, "Te": -0.16}, "mean_basin_volumes_Å3": {"Pd": 18.8, "V": 11.6, "Te": 31.1}}, "ground_state": {"method": "r²SCAN+rVV10", "program": "our DFT code", "energy_above_hull_meV_per_atom": 120, "magnetic_order": "antiferromagnetic"}, "run_times": {"this_property": ["Our DFT code, r²SCAN+rVV10 single point with Bader charges (16 atoms, 224 k-points, spin-polarised): 2.5 min on 16 vCPUs (Intel Xeon)."]}}